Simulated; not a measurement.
{"formula": "ZnS", "space_group": "P6_3mc", "property": "doping limits", "method": {"name": "r²SCAN supercells of the charged native defects, at one k-point, corrected for their size, and set against HSE06's band edges", "program": "VASP 6.6.1, with our DFT code for the band edges and the permittivity, and pydefect 0.10.1 for the correction", "known_error": "Where two crystals' limits differed by 0.75 eV or more, the one with the lower value had reached the higher measured carrier density in 26 of 26 p-type pairs, mostly against three oxides, and 36 of 47 n-type ones, and in wide gaps the limits can be too hopeful by 0.7 eV or more."}, "notes": ["A limit is the Fermi level at which the first of these native defects costs nothing, and says nothing of whether a dopant dissolves or is shallow.", "The remaining notes are on the crystal's structure and ground state.", "The gap in r²SCAN is typically 20 to 30% too narrow, by our tests."], "caution": "Some of these results are doubtful; see the notes after them.", "structure": {"cell": {"a": 3.81, "c": 24.913}, "sites": [["Zn", "2a", 0, 0, 0], ["Zn", "2b", "1/3", "2/3", 0.1249], ["Zn", "2b", "1/3", "2/3", 0.3751], ["Zn", "2b", "1/3", "2/3", 0.75], ["S", "2a", 0, 0, 0.0937], ["S", "2b", "1/3", "2/3", 0.2186], ["S", "2b", "1/3", "2/3", 0.4688], ["S", "2b", "1/3", "2/3", 0.8438]], "relaxed_in": "r²SCAN", "starting_structure": "a measured one from the Crystallography Open Database"}, "values": {"host_band_gap_eV": 3.39, "p_type_limit_above_valence_band_eV": -0.34, "n_type_limit_below_conduction_band_eV": 0.16, "growth_for_these_limits": "the best for each doping"}, "ground_state": {"method": "r²SCAN", "program": "our DFT code", "energy_above_hull_meV_per_atom": 0, "magnetic_order": "none"}, "notes_on_the_results": {"notes": ["The limits are from vacancies of Zn and S; interstitial Zn and S; the antisites S on Zn and Zn on S. Of the sites of Zn and S, only three each were calculated. Net charges are in brackets, with any spin. With its electrons paired, each is taken at its usual charges, or, if it has none, at growing charges of both signs, up to one that is too great for it, and beyond 4 only as far as its ions' full charges lead. Unpaired electrons are tried where one of those states has a level for them. A listed state needn't be the defect's stable one anywhere in the gap, and at a high charge may include carriers that the host traps beside it. The supercell has 112 atoms, and its images lie 10.1 Å apart. There, at one mean-value k-point, away from Γ, VASP relaxed 57 defect structures with PBEsol, and then, with r²SCAN, each defect's best at each charge that it held. A relaxation stops, often at its first step in the second functional, once it is predicted to gain under 4 meV more in the first or 8 meV in the second, and that gain is counted. One that runs out of steps may have up to 50 meV left. The size correction (after Kumagai and Oba) uses a static permittivity of 8.5 to 8.6 by axis.", "Aligned by the mean electrostatic potential, HSE06's valence-band top lies 0.46 eV below r²SCAN's, and its conduction-band bottom 0.20 eV above r²SCAN's, whose gap is 2.72 eV with the supercell's settings. The chemical potentials are bounded by the crystal's competing phases, calculated in our DFT code with r²SCAN at 0 K. Any lower form of its own formula is ignored.", "p-type limit: −0.34 eV, counted from the valence-band top into the gap, and so inside the band. Only with the Fermi level there would interstitial Zn (2+) cost nothing. In a gap this wide, the error in that edge leaves it open whether p-type doping is hindered. This is in the growth that favours p-type doping most, with chemical potentials, counted from the elements at 0 K, of −1.96 eV for Zn and 0.00 eV for S, in equilibrium with elemental S.", "In that growth, with the Fermi level at the valence-band top, the formation energies, in the order in which the donors would pin it, are 0.68 eV for interstitial Zn (2+), 0.75 eV for the S vacancy (2+), 1.27 eV for S on Zn (2+), 1.58 eV for S on Zn (+, spin 1/2), 3.36 eV for Zn on S (2+), 2.80 eV for the S vacancy (+, spin 1/2), 3.37 eV for interstitial Zn (+, spin 1/2) and 5.06 eV for Zn on S (+, spin 1/2). Interstitial Zn (2+) has 4 S at 2.33 Å.", "n-type limit: 0.16 eV, counted from the conduction-band bottom into the gap. With the Fermi level there, the Zn vacancy (2−) costs nothing. The mean of this limit and that from DD-RSH-CAM's edge is too near zero to tell whether n-type doping is hindered. This is in the growth that favours n-type doping most, with chemical potentials, counted from the elements at 0 K, of 0.00 eV for Zn and −1.96 eV for S, in equilibrium with elemental Zn.", "In that growth, with the Fermi level at the conduction-band bottom, the formation energies, in the order in which the acceptors would pin it, are −0.32 eV for the Zn vacancy (2−), 1.11 eV for the S vacancy (2−), 2.51 eV for Zn on S (2−), 1.58 eV for the S vacancy (−, spin 1/2), 3.61 eV for interstitial S (2−), 1.86 eV for the Zn vacancy (−, spin 1/2), 2.49 eV for Zn on S (−, spin 1/2) and 4.39 eV for interstitial S (−, spin 1/2). Where a defect costs more at a greater charge, by these energies it never takes that charge with the Fermi level in the gap. Around the Zn vacancy (2−), its 4 nearest S (at first 2.33 Å away) move about 0.05 Å inwards.", "HSE06 often falls short in a gap this wide. DD-RSH-CAM, a hybrid whose exact exchange follows the crystal's screening in r²SCAN, puts the band edges 4.1 eV apart, by our DFT code and without spin–orbit coupling. With its edges in place of HSE06's, the same defects would give a p-type limit of 0.11 eV and an n-type limit of 0.42 eV. In our tests on four oxides and nitrides, published n-type limits lay within about 0.2 eV of DD-RSH-CAM's, and three p-type ones between the two hybrids'.", "S on Zn (4+), S on Zn (3+), Zn on S (4+) and Zn on S (3+) are left out, since each doesn't hold that charge here, and takes electrons from the valence band or from distant atoms. Zn on S (4−) and Zn on S (3−) are left out, since each doesn't hold that charge here, and gives electrons to the conduction band or to distant atoms. Whether a defect holds a charge was tested only in PBEsol or r²SCAN, so a state that is left out might be held with the Fermi level between r²SCAN's band edge and HSE06's. Both limits lie beyond r²SCAN's own band edges, so such a state could pin the Fermi level sooner.", "Another form of this crystal is 1 meV per atom lower, so this one may be unstable to a distortion that this supercell can't hold."]}, "run_times": {"this_property": ["Our DFT code, r²SCAN single point (16 atoms, 36 k-points): 8 s on 4 vCPUs (Intel Xeon 6975P-C).", "Our DFT code, HSE06 single point (16 atoms, 36 k-points): 28 s on 16 vCPUs (AMD EPYC).", "Our DFT code, r²SCAN single point with band energies (16 atoms, 128 k-points, bands at 4 k-points): 19 s on 4 vCPUs (Intel Xeon 6975P-C).", "Our DFT code, r²SCAN DFPT Γ-point phonons, permittivity and Born charges with their ground state (16 atoms, 98 k-points, further k-points of its own for the field's response): 97 s on 16 vCPUs (AMD EPYC).", "pydefect, finite-size charge corrections, 73 runs: 2 to 4 s each on 4 vCPUs, summing to 3.5 min.", "Our DFT code, r²SCAN DFPT permittivity and Born charges with their ground state (16 atoms, 98 k-points, further k-points of its own for the field's response): 71 s on 16 vCPUs (Intel Xeon).", "Our DFT code, RPA@r²SCAN dielectric matrix at one q-point with its ground state (16 atoms, 4 k-points, 1,307 empty bands, 150 eV screening cutoff): 30 s on 16 vCPUs (AMD EPYC).", "Our DFT code, DD-RSH-CAM single point (16 atoms, 36 k-points): 65 s on 16 vCPUs (AMD EPYC).", "Its runs, timed or not, include those on the perfect crystal, and any on an element, but not those behind its hull of competing phases."]}}